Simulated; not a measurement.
{"step": "Al(acac)I2* → Al(acac)I* + I*", "abbreviations": {"acac": "acetylacetonate, C5H7O2"}, "face": "NiAl(100)", "about": "Part of a network of reactions for the thermal atomic layer deposition of NiAl on itself. The slab was cut from the crystal at rev-vdW-DF2's lattice (a = 2.881 Å), and is 8.6 Å thick, with its lowest 57% of atoms held and Al outermost. In rev-vdW-DF2 its surface energy is 26% above that of the lowest face that was tried, (110), at chemical potentials midway between those of the film's equilibria with its two neighbouring solids. In rev-vdW-DF2's tests of this slab with Cl, CO and an adatom, a finer k-mesh than the energies' moved an energy of adsorption by up to 0.02 eV (1.4%), a wider cell (where the site was the same) by 0.007 eV (0.4%), and more held layers by 0.03 eV (1.9%), where the percentages are of those energies' mean size.", "method": "Plane-wave PAW DFT in our DFT code. rev-vdW-DF2 made the structures and vibrations, from starts that learned potentials proposed, and r²SCAN+rVV10, optB88-vdW and RPBE are single points on those structures. optB88-vdW is close kin to rev-vdW-DF2, so their agreement shows little, and RPBE has no dispersion, so it binds large fragments too weakly. A star marks what is adsorbed. Each fragment is alone in its cell on a clean face, where a film that grows is crowded and rough. Energies are electronic, with no zero-point energy unless they say so. The slab is Al72Ni54, with its lowest 72 atoms held, in a cell of 1.49 nm² by 27.5 Å, with a dipole correction. Its k-mesh is 2×2 shifted for structures and 3×3 shifted for energies, which are extrapolated from a Gaussian smearing of 0.2 eV. Each energy had a search for lower electronic states. rev-vdW-DF2's also tested for a magnet, and the other methods have spin only where it found one. Wavenumbers are with the slab held still, so by the reduced mass the stretch of a bond to one of its atoms is too low, by up to about half where that atom is much the lighter. Reactants and products are each at their lowest found, and apart, from runs that aren't among those timed here. Free molecules and solids were relaxed in rev-vdW-DF2 too, in cells and meshes of their own, and each method has one cutoff for them and the slab. Atoms count as bonded within 1.22 times the sum of their covalent radii plus 0.1 Å, and hollows of different stacking aren't told apart.", "search": "The learned potential PET-MAD began 18 scans and 40 guesses with the bonds half made, and refined the lowest, which it also tried at 24 other places. Another learned potential climbed from 32 copies of the lowest tops. DFT tried 3 of the lowest paths, and a lower one may exist. Moves between sites and conformers are taken to be faster than the step. One calculator jumped between all these structures, which is the likely cause of any warning on its trajectory's energy.", "known_errors": ["Against 15 barriers of small molecules on Ru, Rh, Ir and NiAl, derived from measurements (three are those of functionals that match molecular beams, one of them RPBE), the mean absolute error was 0.41 eV (46% of the mean size) in rev-vdW-DF2, 0.50 (55%) in r²SCAN+rVV10, 0.35 (39%) in optB88-vdW and 0.16 (18%) in RPBE. On average rev-vdW-DF2 put the 7 from the gas 0.56 eV (77%) too low, the 5 splittings on the surface 0.29 eV (31%) too low and the 3 recombinations 0.28 eV (22%) too high. In rev-vdW-DF2, 29 differences between them of over 0.2 eV (0.87 on average) were 58% off, and 86% had the right sign. So rev-vdW-DF2 missed our pass mark (0.2 eV and 25%, with differences under 50% off and 85% right in sign). RPBE met it. Trends between faces are barely tested. No measured case had a halogen, a precursor or a large ligand, or was on Mo or a silicide.", "In all 26 whole reactions that were checked against tabulated enthalpies (of metal halides, carbonyls and RuO₄), all four methods put the way from the gaseous precursor to the film too far uphill, by a mean 1.6 to 1.9 eV a molecule (47% to 57% of the mean size). Their spread doesn't show this error, and how it's shared among the steps is unknown.", "A random 162 steps were searched again on PET-MAD alone, about three times as hard and from another seed. In rev-vdW-DF2 its top was over 0.1 eV lower (about 14% of a typical barrier) in 24, and that much higher in 11. Only 10 of the lower ones were converged saddles that lead to the products, and those were at most 0.5 eV lower.", "As a test of the program alone, VASP made r²SCAN+rVV10 single points on the same structures for 1099 steps of smaller fragments without spin. Its barriers differed from our DFT code's by a mean 0.004 eV (0.6% of their mean size), and by at most 0.03."], "outcome": "The top is a saddle that was converged on DFT's forces, with a negative curvature along its mode. DFT relaxations from its two sides gave the structures before and after it. Those could stop at 0.05 eV/Å, so either may be a shelf and no true minimum.", "top_above_the_reactants_eV": {"rev-vdW-DF2": 0.31, "r²SCAN+rVV10": 0.28, "optB88-vdW": 0.36, "RPBE": 0.47, "range": "0.19 eV, 54% of their mean size (0.08 eV without RPBE)"}, "top_above_the_free_molecule_eV": {"rev-vdW-DF2": -3.43, "r²SCAN+rVV10": -3.75, "optB88-vdW": -3.52, "RPBE": -1.25, "range": "2.50 eV, 84% of their mean size (0.32 eV without RPBE)", "signs": "agree"}, "reaction_energy_eV": {"rev-vdW-DF2": -0.44, "r²SCAN+rVV10": -0.49, "optB88-vdW": -0.51, "RPBE": -0.37, "range": "0.14 eV, 31% of their mean size (0.07 eV without RPBE)", "signs": "agree"}, "rates": {"about": "By transition-state theory, at kT/h over the highest in free energy of the top and the two sides, with no tunnelling, diffusion or count of equivalent paths. Where two fragments meet, a constant is per site, and is to be multiplied by both coverages. The adsorbate's atoms vibrate harmonically on a rigid slab, with imaginary modes and those under 50 cm⁻¹ raised to that, which understates the entropy of what is loosely bound.", "°C": [200, 300, 400], "forward": {"rev-vdW-DF2_zero_point_change_to_the_top_eV": 0.01, "rev-vdW-DF2_prefactor_over_the_top_at_300_°C_per_s": "3.7e+11", "log10_rate_constant_per_s": {"rev-vdW-DF2": [8.1, 8.7, 9.1], "r²SCAN+rVV10": [8.4, 9.0, 9.3], "optB88-vdW": [7.6, 8.3, 8.8], "RPBE": [6.5, 7.4, 8.0], "range": [1.9, 1.6, 1.3], "range_without_RPBE": [0.8, 0.7, 0.5]}}, "backward": {"rev-vdW-DF2_zero_point_change_to_the_top_eV": 0.03, "rev-vdW-DF2_prefactor_over_the_top_at_300_°C_per_s": "3.4e+12", "log10_rate_constant_per_s": {"rev-vdW-DF2": [4.1, 5.6, 6.6], "r²SCAN+rVV10": [3.9, 5.4, 6.5], "optB88-vdW": [2.9, 4.6, 5.8], "RPBE": [3.3, 4.9, 6.1], "range": [1.2, 1.0, 0.8], "range_without_RPBE": [1.2, 1.0, 0.8]}}, "from_the_gas": {"about": "Of an ideal gas that is trapped at every collision, and then either leaves or takes this step, on 15 sites a nm².", "collisions_per_site_and_s_at_10_Pa": [4100.0, 3800.0, 3500.0], "log10_chance_per_collision": {"rev-vdW-DF2": [0.0, 0.0, 0.0], "r²SCAN+rVV10": [0.0, 0.0, 0.0], "optB88-vdW": [0.0, 0.0, 0.0], "RPBE": [0.0, 0.0, 0.0], "range": [0.0, 0.0, 0.0], "range_without_RPBE": [0.0, 0.0, 0.0]}}}, "in_rev-vdW-DF2": {"apart": {"Al(acac)I2*": "Al to 2 Al; C to 1 Al (×2); O to 1 Al (×2); I to 2 Al", "Al(acac)I*": "C to 1 Al (×2); O to 1 Al (×2)", "I*": "I to 2 Al"}, "along_the_path": {"before": {"eV_against_the_top_on_the_structures_mesh": -0.02, "parting_Al1–I17_Å": 2.9, "bonded": "Al to 4 Al and 1 Ni; O to 1 Al (×2); C to 1 Al; I to 1 Al (×2)"}, "top": {"eV_against_the_top_on_the_structures_mesh": 0.0, "parting_Al1–I17_Å": 3.25, "bonded": "Al to 4 Al and 1 Ni; O to 1 Al (×2); C to 1 Al; I to 1 Al (×2)"}, "after": {"eV_against_the_top_on_the_structures_mesh": -0.1, "parting_Al1–I17_Å": 3.89, "bonded": "Al to 4 Al and 1 Ni; O to 1 Al (×2); C to 1 Al; I to 1 Al; I to 2 Al"}}, "at_the_top": {"bonds_to_the_slab_Å": {"Al1–Ni(s)": [2.52], "Al1–Al(s)": [2.63, 2.68, 2.95, 3.02], "O7–Al(s)": [1.94], "C10–Al(s)": [2.15], "O15–Al(s)": [1.86], "I16–Al(s)": [2.85], "I17–Al(s)": [2.7]}, "own_bonds_Å": {"C2–C6": 1.49, "Al1–O7": 1.85, "C6–O7": 1.4, "C6–C8": 1.36, "C8–C10": 1.47, "C10–C11": 1.52, "Al1–O15": 1.86, "C10–O15": 1.5, "Al1–I16": 2.69, "Al1–I17": 3.25}, "bader_charge_e": -2.0, "bader_charges_e": {"Al1": 1.99, "C2": 0.03, "C6": 0.36, "O7": -1.46, "C8": -0.08, "C10": -0.12, "C11": 0.03, "O15": -1.43, "I16": -0.73, "I17": -0.7}, "work_function_eV": {"clean": 4.24, "with_it": 3.84}, "d_band_centre_of_the_bonded_atoms_when_clean_eV": -1.96, "largest_move_of_a_slab_atom_Å": 0.6, "wavenumbers_cm-1": "20i 42 49 60 86 96 104 106 137 164 192 196 229 249 258 283 287 335 368 379 417 474 501 547 569 697 742 831 863 925 986 1005 1013 1049 1139 1163 1277 1349 1360 1403 1412 1421 1434 1584 2905 2905 2957 2967 2995 3029 3059", "structure_Å": "Al1 0.00 0.00 1.70; C2 -0.10 -3.84 3.19; H3 0.64 -4.35 2.56; H4 -0.84 -4.57 3.54; H5 0.44 -3.44 4.07; C6 -0.75 -2.72 2.46; O7 0.18 -1.84 1.88; C8 -2.08 -2.45 2.46; H9 -2.72 -3.19 2.95; C10 -2.80 -1.25 1.98; C11 -3.82 -0.76 3.00; H12 -4.36 0.12 2.61; H13 -4.56 -1.55 3.21; H14 -3.33 -0.48 3.95; O15 -1.86 -0.11 1.74; I16 0.12 2.38 2.94; I17 3.09 -0.24 2.68; Ni(s) 0.34 0.25 -0.78; Al(s) 0.35 2.45 0.10; Al(s) 2.53 0.25 0.09; Al(s) -1.92 0.34 -0.07; Al(s) 0.44 -2.00 -0.03; Al(s) -3.67 -1.74 0.08"}}, "notes": ["Whatever has over nine atoms other than H is in a wider cell than the rest. Each energy is taken against its own cell's clean slab.", "No barrier was sought between the gas and its adsorbed state."], "run_times": ["a search for a fragment's poses with the learned potential PET-MAD (143 atoms): 949 s on 16 vCPUs (Intel Xeon).", "a search for a step's saddles with the learned potential PET-MAD (143 atoms): 2,282 s on 16 vCPUs (AMD EPYC).", "rev-vdW-DF2 search for a saddle and its ends in our DFT code, with the learned potential PET-MAD choosing the steps (143 atoms): 1,200 s on 16 vCPUs (AMD EPYC).", "rev-vdW-DF2 relaxation of a slab in our DFT code (126 atoms): 69 s on 16 vCPUs (Intel Xeon).", "rev-vdW-DF2 single point on a slab in our DFT code, with a search for lower electronic states, 3 runs (126 to 143 atoms): 41 to 888 s each on 16 vCPUs (AMD EPYC, Intel Xeon).", "r²SCAN+rVV10 single point on a slab in our DFT code, with a search for lower electronic states, 2 runs (126 to 143 atoms): 311 to 901 s each on 16 vCPUs (Intel Xeon).", "optB88-vdW single point on a slab in our DFT code, with a search for lower electronic states, 2 runs (126 to 143 atoms): 105 to 259 s each on 16 vCPUs (AMD EPYC, Intel Xeon).", "RPBE single point on a slab in our DFT code, with a search for lower electronic states, 2 runs (126 to 143 atoms): 196 to 285 s each on 16 vCPUs (Intel Xeon).", "searches for saddles and their ends with a learned potential, and not DFT (143 atoms): 9 s on one shared H100.", "rev-vdW-DF2 force constants of an adsorbate by finite differences in our DFT code, 3 runs (143 atoms): 990 to 1,786 s each on 16 vCPUs (AMD EPYC, Intel Xeon)."]}